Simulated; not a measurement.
{"material": "amorphous Ta₇₉Nb₂₁ oxide", "family": "optical oxide films and glasses", "design": {"base": "Ta", "second": "Nb", "second_percent": 21, "third": null, "third_percent": 0, "fourth": null, "fourth_percent": 0}, "nominal_atomic_percent": {"Nb": 6.0, "O": 71.43, "Ta": 22.57}, "method": "One cell of this glass, which learned potentials quenched from the melt and DFT then relaxed. One cell's values scatter about the glass's. Springs kept the hot anions from pairing. So fast a quench leaves more disorder than a real glass has, and the composition may really crystallise or unmix. VASP then calculated the cells in r²SCAN+rVV10 at one k-point, without spin. A cell counts as relaxed if no force is over 0.15 eV/Å. A learned potential proposes how the ions follow a strain or a field, and directions in which it slides are pinned. That can leave one cell's modulus a fifth too high. The moduli are Voigt's averages, an upper bound. Neighbours are counted within 1.32 times the cation's usual distance to its three nearest anions, and their means are over the cations. The mean bond length averages each kind of bond's median. The formation energy is from the elements' crystals and molecules, whose runs had their own cutoff and k-meshes, with no correction. The electrons' responses are plain r²SCAN's. The spectrum is of independent electrons on a finer mesh, with the empty bands raised by HSE06's shift. Tauc's line is fitted where α is 30,000 to 200,000 per cm, and no gap is given where it ends well below the cells' lowest transitions. The index is at 633 nm, from ε∞ in a finite field, with that spectrum's dispersion.", "check_against_measurements": {"summary": "Against measurements on dense films and bulk glasses of oxides and oxynitrides, this method's mean error, and its root-mean-square error in a change, were: density 1% low and 5% (45 cases); Young's modulus 18% low and 21% (29 cases); index 1% high and 3% (34 cases); dielectric constant κ 3% low and 37% (76 cases); Tauc gap 13% low and 23% (31 cases, and 1 with no value). Over amorphous materials of all sorts, they were 1% high and 2% for 50 bond lengths, and 1% high and 13% for 53 coordination numbers. No formation energy or thermal conductivity was compared.", "properties": {"density": {"bar": "met", "least_change_taken_as_resolved": "12%"}, "Young's modulus": {"bar": "missed, with an error in a change of 21% (23% among films), against a bar of 11% and 64% for predicting no change", "least_change_taken_as_resolved": "26%"}, "refractive index": {"bar": "missed, with an error in a change of 4.1% among films, against a bar of 3.5% and 19% for predicting no change", "least_change_taken_as_resolved": "7%"}, "dielectric constant κ": {"bar": "missed, with an error in a change of 37% (45% among films), against a bar of 15% and 90% for predicting no change", "least_change_taken_as_resolved": "57%"}, "Tauc gap": {"bar": "missed, with an error in a change of 23%, against a bar of 9% and 39% for predicting no change", "least_change_taken_as_resolved": "26%"}, "mean bond length": {"bar": "missed, with an error in a change of 2.7% among films, against a bar of 2% and 22% for predicting no change", "least_change_taken_as_resolved": "4%"}, "mean coordination number": {"bar": "missed, with an error in a change of 13% (15% among films), against a bar of 10% and 69% for predicting no change", "least_change_taken_as_resolved": "17%"}}}, "atoms_in_the_cell": {"Nb": 5, "O": 70, "Ta": 23}, "density_g_per_cm3": 6.417, "youngs_modulus_gpa": 89.015, "mean_coordination": 5.536, "mean_bond_length_angstrom": 1.957, "formation_energy_ev_per_atom": -2.986, "bulk_modulus_gpa": 69.162, "shear_modulus_gpa": 34.623, "failures": [], "structure_from_the_learned_potential": {"cubic_cell_side_angstrom": 11.421, "positions_angstrom": {"Nb": [[9.5, 10.407, 0.171], [5.685, 7.941, 8.561], [2.011, 8.186, 7.408], [6.785, 8.397, 5.051], [11.166, 5.759, 7.831]], "O": [[10.641, 2.833, 5.226], [10.039, 10.031, 1.904], [7.963, 1.937, 4.676], [7.473, 1.126, 10.077], [6.093, 7.683, 6.569], [3.654, 4.957, 4.71], [9.31, 1.53, 7.171], [7.832, 9.697, 0.265], [0.85, 0.629, 7.842], [9.82, 7.028, 8.383], [9.81, 0.059, 9.636], [10.785, 4.789, 9.389], [6.461, 4.79, 2.469], [5.524, 2.29, 2.961], [1.702, 9.503, 0.511], [1.016, 5.063, 4.847], [6.576, 7.515, 1.352], [6.319, 0.224, 1.045], [5.212, 10.733, 3.091], [8.581, 8.394, 5.961], [1.93, 2.365, 5.831], [5.124, 1.45, 5.425], [6.053, 10.165, 5.501], [6.363, 3.94, 5.309], [1.024, 0.213, 10.655], [2.571, 7.33, 5.568], [6.426, 3.523, 8.366], [4.024, 3.633, 6.982], [10.987, 3.732, 2.797], [8.168, 5.301, 10.224], [9.268, 10.832, 4.839], [5.257, 5.562, 11.159], [2.918, 0.249, 4.517], [9.084, 6.018, 1.269], [5.104, 7.794, 4.167], [5.195, 8.107, 10.336], [10.572, 6.425, 3.857], [7.287, 9.367, 3.166], [10.795, 9.344, 10.655], [11.384, 8.922, 4.358], [9.201, 0.886, 0.605], [10.199, 5.076, 6.411], [8.052, 10.415, 7.79], [10.619, 9.675, 7.891], [10.15, 1.108, 3.217], [5.376, 9.921, 8.201], [5.803, 6.033, 8.7], [0.354, 7.287, 6.534], [8.625, 4.5, 3.854], [1.605, 9.431, 9.182], [7.547, 8.231, 8.842], [1.959, 7.249, 3.17], [1.86, 9.846, 6.524], [8.14, 2.604, 1.995], [11.282, 6.729, 11.287], [6.504, 1.142, 7.522], [4.11, 6.263, 2.138], [4.61, 8.967, 1.299], [10.107, 3.639, 0.268], [2.709, 7.193, 11.227], [0.152, 0.247, 5.176], [3.547, 0.318, 7.155], [3.684, 7.841, 7.954], [1.498, 4.864, 7.454], [0.977, 10.887, 2.698], [3.293, 0.718, 1.749], [1.085, 7.126, 8.919], [7.679, 6.966, 4.024], [6.386, 3.178, 11.219], [0.548, 1.553, 1.238]], "Ta": [[9.606, 1.282, 5.266], [7.566, 6.275, 2.336], [6.427, 4.702, 9.899], [5.314, 11.184, 6.877], [1.848, 0.364, 6.138], [4.333, 0.814, 3.409], [10.391, 2.32, 1.75], [6.306, 9.703, 1.687], [9.923, 5.34, 11.039], [1.702, 11.341, 1.06], [7.045, 3.284, 3.566], [3.653, 6.67, 3.927], [10.41, 4.588, 4.464], [0.264, 10.84, 9.101], [7.284, 1.675, 0.464], [9.053, 8.62, 7.716], [10.758, 10.521, 3.671], [0.705, 7.193, 4.586], [4.486, 7.166, 0.48], [1.105, 8.056, 10.686], [8.33, 0.625, 8.474], [5.671, 2.9, 6.667], [2.365, 4.139, 5.982]]}}, "structure_relaxed_by_dft": {"cubic_cell_side_angstrom": 11.414, "positions_angstrom": {"Nb": [[9.482, 10.392, 0.145], [5.669, 7.936, 8.559], [1.997, 8.177, 7.413], [6.78, 8.393, 5.046], [11.15, 5.759, 7.838]], "O": [[10.653, 2.84, 5.205], [10.015, 10.022, 1.893], [7.986, 1.961, 4.704], [7.469, 1.104, 10.1], [6.091, 7.673, 6.56], [3.648, 4.933, 4.682], [9.335, 1.556, 7.201], [7.827, 9.652, 0.244], [0.868, 0.644, 7.842], [9.815, 7.031, 8.388], [9.811, 0.06, 9.632], [10.778, 4.761, 9.373], [6.438, 4.776, 2.471], [5.572, 2.251, 2.923], [1.667, 9.485, 0.536], [1.006, 5.065, 4.809], [6.563, 7.497, 1.374], [6.322, 0.192, 1.047], [5.203, 10.695, 3.089], [8.583, 8.398, 5.953], [1.922, 2.368, 5.817], [5.138, 1.456, 5.407], [6.044, 10.157, 5.5], [6.345, 3.959, 5.302], [1.001, 0.188, 10.668], [2.567, 7.297, 5.577], [6.433, 3.51, 8.359], [4.013, 3.639, 6.979], [10.964, 3.743, 2.778], [8.167, 5.3, 10.201], [9.243, 10.829, 4.849], [5.277, 5.564, 11.159], [2.927, 0.242, 4.514], [9.078, 6.004, 1.257], [5.098, 7.793, 4.157], [5.207, 8.107, 10.34], [10.544, 6.443, 3.851], [7.304, 9.37, 3.159], [10.768, 9.318, 10.636], [11.391, 8.944, 4.347], [9.188, 0.88, 0.613], [10.189, 5.084, 6.394], [8.07, 10.431, 7.771], [10.631, 9.664, 7.891], [10.151, 1.103, 3.224], [5.376, 9.926, 8.197], [5.797, 6.028, 8.693], [0.345, 7.298, 6.521], [8.608, 4.533, 3.824], [1.611, 9.418, 9.192], [7.536, 8.236, 8.83], [1.961, 7.282, 3.168], [1.873, 9.839, 6.524], [8.168, 2.606, 2.013], [11.282, 6.708, 11.275], [6.515, 1.15, 7.511], [4.098, 6.243, 2.137], [4.584, 8.95, 1.316], [10.081, 3.612, 0.246], [2.715, 7.186, 11.202], [0.136, 0.255, 5.205], [3.548, 0.348, 7.153], [3.681, 7.835, 7.956], [1.491, 4.883, 7.422], [0.973, 10.911, 2.728], [3.306, 0.715, 1.746], [1.074, 7.113, 8.904], [7.675, 6.97, 4.026], [6.404, 3.172, 11.216], [0.544, 1.549, 1.238]], "Ta": [[9.632, 1.281, 5.3], [7.569, 6.243, 2.351], [6.425, 4.698, 9.894], [5.316, 11.187, 6.873], [1.857, 0.365, 6.127], [4.352, 0.803, 3.401], [10.366, 2.319, 1.742], [6.307, 9.671, 1.679], [9.919, 5.332, 11.03], [1.698, 11.338, 1.086], [7.057, 3.285, 3.584], [3.641, 6.669, 3.924], [10.417, 4.601, 4.454], [0.268, 10.842, 9.095], [7.278, 1.668, 0.497], [9.044, 8.629, 7.71], [10.71, 10.527, 3.652], [0.693, 7.208, 4.578], [4.486, 7.16, 0.492], [1.107, 8.06, 10.69], [8.318, 0.649, 8.483], [5.665, 2.907, 6.663], [2.369, 4.145, 5.964]]}}, "run_times": ["melt and quench on the learned potential PET-MAD-S 1.6 (with VASP's single points, to correct its pressure), 6 runs (98 atoms): 6,843 to 9,386 s each on 4 vCPUs (AMD EPYC).", "r²SCAN+rVV10 relaxation in VASP, 6 runs (98 atoms): 492 to 1,696 s each on 16 vCPUs (AMD EPYC, Intel Xeon).", "r²SCAN response to a field in VASP, 4 runs (98 atoms): 1,904 to 3,600 s each on 16 vCPUs (AMD EPYC, Intel Xeon).", "r²SCAN+rVV10 force constants in VASP, 4 runs (98 atoms): 598 to 902 s each on 16 vCPUs (AMD EPYC, Intel Xeon).", "r²SCAN+rVV10 elastic constants in VASP, 6 runs (98 atoms): 1,279 to 1,674 s each on 16 vCPUs (AMD EPYC, Intel Xeon).", "HSE06 levels in VASP, 4 runs (98 atoms): 301 to 375 s each on 16 vCPUs (AMD EPYC, Intel Xeon).", "r²SCAN optical spectrum in VASP, 4 runs (98 atoms): 830 to 1,154 s each on 16 vCPUs (AMD EPYC).", "r²SCAN response to a field in VASP (again, by damped steps, as the Born charges had missed their sum rule), 2 runs (98 atoms): 3,771 to 4,775 s each on 16 vCPUs (AMD EPYC, Intel Xeon)."]}